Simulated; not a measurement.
{"formula": "Ti4N", "space_group": "Pm-3m", "property": "magnetic moments under pressure", "method": {"name": "r²SCAN, from cells of slightly less and more volume with the shape and atoms relaxed, at 0 K", "program": "dft", "known_error": "In our tests of r²SCAN on three strongly magnetic metals, the net moment's fall with pressure was within 12% of the measured one in two of them, but three times too small in YFe₂, and in 29 crystals whose d ln m/d ln V was 1 or more, another meta-GGA found no magnetic order in half, and typically differed by a factor of two in the rest."}, "caution": "The crystal's structure or ground state is in some doubt; see the notes after the results.", "values": {"log_moment_slope_with_log_volume": 4.22, "hydrostatic_bulk_modulus_GPa": 164}, "structure": {"cell": {"a": 4.156}, "sites": [["Ti", "1a", 0, 0, 0], ["Ti", "3c", 0, 0.5, 0.5], ["N", "1b", 0.5, 0.5, 0.5]], "relaxed_in": "r²SCAN", "starting_structure": "a calculated one from the Alexandria database"}, "ground_state": {"method": "r²SCAN", "program": "dft", "energy_above_hull_meV_per_atom": 58, "magnetic_order": "antiferromagnetic"}, "notes_on_the_results": {"notes": ["With 2% less and more volume (steps of 0.02 in ln V), and the shape and atoms relaxed, in the same magnetic order, the pressure changes by +3.40 and −3.16 GPa, which is a bulk modulus of 164 GPa.", "The integral of the spin density's size, which is 0.22 μB per atom, changes by −9.12% when squeezed and by +7.77% when stretched, so d ln m/d ln V is 4.22.", "The remaining notes are on the crystal's structure and ground state.", "Another structure of this formula, one from Alexandria in space group P2/m, lies 30 meV per atom below the crystal.", "DFT often gives a metal weak moments that the real one lacks, so this one's may not be real."]}, "run_times": {"this_property": ["r²SCAN relaxation in a fixed cell, 3 runs (10 atoms, 9×9×9 k-mesh, spin-polarised, 1 step): 7 to 12 s each on 16 vCPUs (AMD EPYC), summing to 28 s."]}}